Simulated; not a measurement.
{"formula": "Ti4Cu2O", "space_group": "Fd-3m", "property": "phonon-limited electrical resistivity", "method": {"name": "An attempt at harmonic phonons and their coupling to the electrons by linear response in r²SCAN, without spin–orbit coupling, and then at the Boltzmann equation, whose result our own script scales to the converged plasma energy", "program": "dft", "known_error": "In our tests it gave 0.35 to 1.6 times the measured resistivities of 37 compounds, and typically 0.85 times."}, "notes": ["Spin fluctuations are left out, and if they are strong here they would add to the resistivity.", "The remaining notes are on the crystal's structure and ground state.", "r²SCAN can give a metal moments that are too large, or that the real one lacks, and can choose the wrong order."], "caution": "Some of these results are doubtful; see the notes after them.", "structure": {"origin_choice": 2, "cell": {"a": 11.39}, "sites": [["Ti", "16c", 0, 0, 0], ["Ti", "48f", 0.4417, 0.125, 0.125], ["Cu", "32e", 0.2089, 0.2089, 0.2089], ["O", "16d", 0.5, 0.5, 0.5]], "relaxed_in": "r²SCAN", "starting_structure": "a measured one from the Crystallography Open Database"}, "values": {"resistivity_300K_microohm_cm": null}, "ground_state": {"method": "r²SCAN", "program": "dft", "energy_above_hull_meV_per_atom": 0, "magnetic_order": "ferromagnetic", "kind_of_order_is_decided_in_this_method": false}, "notes_on_the_results": {"notes": ["No value is given. The ground state has moments, which a run in PBEsol didn't keep, and this calculation is of the crystal without them.", "The run's numbers follow all the same. They may be far off.", "The DFT code relaxed the crystal again in r²SCAN, where its volume is 0.1% smaller. Linear response gave its harmonic phonons and their coupling to the electrons, on a mesh that stands for a supercell 11 Å wide. The electrons' smearing of 0.4 eV, with which the phonons were calculated, can hide a weak charge-density wave. For the sums over the Fermi surface, the phonons and their coupling were interpolated onto a much denser mesh.", "By the Boltzmann equation, phonons give a perfect crystal 163 μΩ cm at 300 K.", "Carriers, in r²SCAN: a plasma energy of 1.79 eV, 1.01 states per eV per atom at the Fermi level, and a root mean square speed of 0.13 × 10⁶ m/s. The density of states is averaged over much less than 0.1 eV, and a mean over that range differs from it.", "Scattering: λ = 0.54, and λ_tr = 0.54 with each collision counted by how much it turns the current. Half of λ_tr comes from phonons under 20.6 meV. The lifetime, by Drude's formula, is 9.30 fs.", "In μΩ cm, the resistivity is 1207 λ_tr over the square of the plasma energy in eV, times 0.93 for how fully 300 K excites the phonons, and times 0.87 for the rest: the current favours the states that scatter least, and the bands change within kT of the Fermi level. With only the temperature and the phonons' excitation changed, as in Ziman's formula, it rises by 0.381% per K at 300 K, and falls to 20.5 μΩ cm at 77 K, where that formula errs high. Half of the resistivity at 77 K comes from phonons under 17.8 meV.", "The mean free path, weighted by the current, is 1.62 nm. That is so short that a real crystal's resistivity would begin to saturate, below this value. A square wire 8 nm wide along an edge of the cubic cell would have 186 μΩ cm, if its walls scatter every electron diffusely. Wires in other directions may differ: in our two tests on cubic metals, they gave up to 7% more in NiAl, and about twice as much in ReO₃.", "By Drude's formula, the resistivity is scaled from the plasma energy on the Fermi surface's mesh to the converged one. The mean free path isn't scaled, and its change with the mesh isn't given. With an eighth of the points on the mesh for the Fermi surface, the resistivity comes out within 1%, and the wire's differs by under 1%. The density of states on the mesh for the Fermi surface is 6% above the converged one, so λ is probably about as much too high. The figure that is given for the states at the Fermi level is the converged one, and not the mesh's. The phonons' own mesh wasn't refined. At q = (0.5, 0.5, 0.5) in the reciprocal axes of the cell that is given, where a distortion would double the primitive cell, the phonons are merely interpolated, so an instability there could be missed.", "The remaining notes are on the crystal's structure and ground state.", "The magnetic order is undecided, since the lowest states are too close to rank with confidence."]}, "run_times": {"this_property": ["r²SCAN single point, 2 runs (28 atoms): 10 s (3×3×3 k-mesh) and 39 s (6×6×6 k-mesh) on 4 vCPUs (AMD EPYC).", "r²SCAN relaxation (28 atoms, 5×5×5 k-mesh, 6 steps): 14 s on 16 vCPUs (AMD EPYC).", "r²SCAN DFPT electron–phonon coupling with its ground state, Boltzmann resistivity and Eliashberg equations (28 atoms, 108 k-points, 4-point q-mesh, 2,048-point fine k- and q-mesh): 82 min on 60 vCPUs (Intel Xeon).", "Together these used 82 vCPU-hours."]}}